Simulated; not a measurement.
{"formula": "YRh6Si4", "space_group": "P-6m2", "property": "plasma frequency and Fermi velocity", "method": {"name": "r²SCAN", "program": "The DFT code and BoltzTraP2 26.3.1", "known_error": "In our tests on 28 metals, its plasma frequencies missed the measured ones by 13% in the median and were mostly too high, most of all in the magnets Fe and FeSn, at 1.7 and 2.6 times the measured."}, "notes": ["BoltzTraP2 interpolated the bands from 140 irreducible k-points. The sums over the Fermi surface are at 300 K, without spin–orbit coupling. The plasma frequency is Drude's, unscreened. All electrons are taken to have one mean free path λ, which isn't calculated. Correlations that make electrons heavier are left out."], "values": {"plasma_frequency_eV": 3.36, "rms_fermi_velocity_1e5_m_per_s": 4.34, "resistivity_times_mean_free_path_1e-16_ohm_m2": 20.4, "lowest_plasma_frequency_eV": 3.25, "highest_plasma_frequency_eV": 3.57, "resistivity_times_mean_free_path_along_best_axis_1e-16_ohm_m2": 18.7, "resistivity_times_mean_free_path_along_worst_axis_1e-16_ohm_m2": 21.3}, "structure": {"cell": {"a": 6.966, "c": 3.762}, "sites": [["Y", "1a", 0, 0, 0], ["Rh", "3j", 0.5328, 0.4672, 0], ["Rh", "3k", 0.1986, 0.8014, 0.5], ["Si", "1c", "1/3", "2/3", 0], ["Si", "3k", 0.7995, 0.2005, 0.5]], "relaxed_in": "r²SCAN", "starting_structure": "a calculated one from the Alexandria database"}, "ground_state": {"method": "r²SCAN", "program": "dft", "energy_above_hull_meV_per_atom": 0, "magnetic_order": "none"}, "notes_on_the_results": {"notes": ["The plasma frequency is 3.25 eV in the ab plane and 3.57 along c, with a root mean square of 3.36. On their own k-mesh, these sums have 0.33 states per eV and atom at the Fermi level.", "The resistivity times λ is 21.3 × 10⁻¹⁶ Ω m² in the ab plane and 18.7 along c, with a harmonic mean of 20.4."]}, "run_times": {"this_property": ["r²SCAN single point with band energies (11 atoms, 396 k-points, bands at 56 k-points): 24 s on 4 vCPUs (AMD EPYC).", "r²SCAN single point with band energies, 2 runs (11 atoms, 396 k-points): 13 s (bands at 140 k-points) and 20 s (bands at 320 k-points) on 16 vCPUs (AMD EPYC).", "BoltzTraP2, band interpolation and Boltzmann transport, 2 runs (11 atoms, 6 bands): 5 s (56 irreducible k-points) and 5 s (140 irreducible k-points) on 4 vCPUs (AMD EPYC).", "Together these used 11 vCPU-minutes."]}}